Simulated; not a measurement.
{"formula": "Au2SnGe", "space_group": "R-3m", "property": "plasma frequency and Fermi velocity", "method": {"name": "r²SCAN", "program": "The DFT code and BoltzTraP2 26.3.1", "known_error": "In our tests on 28 metals, its plasma frequencies missed the measured ones by 13% in the median and were mostly too high, most of all in the magnets Fe and FeSn, at 1.7 and 2.6 times the measured."}, "notes": ["BoltzTraP2 interpolated the bands from 5067 irreducible k-points. The sums over the Fermi surface are at 300 K, without spin–orbit coupling. The plasma frequency is Drude's, unscreened. All electrons are taken to have one mean free path λ, which isn't calculated. Correlations that make electrons heavier are left out."], "values": {"plasma_frequency_eV": 9.72, "rms_fermi_velocity_1e5_m_per_s": 13.1, "resistivity_times_mean_free_path_1e-16_ohm_m2": 7.03, "lowest_plasma_frequency_eV": 9.66, "highest_plasma_frequency_eV": 9.74, "resistivity_times_mean_free_path_along_best_axis_1e-16_ohm_m2": 6.89, "resistivity_times_mean_free_path_along_worst_axis_1e-16_ohm_m2": 7.1}, "structure": {"cell": {"a": 3.977, "c": 18.498}, "sites": [["Au", "6c", 0, 0, 0.2416], ["Sn", "3a", 0, 0, 0], ["Ge", "3b", 0, 0, 0.5]], "relaxed_in": "r²SCAN", "starting_structure": "a calculated one from the Alexandria database"}, "ground_state": {"method": "r²SCAN", "program": "dft", "energy_above_hull_meV_per_atom": 96, "magnetic_order": "none"}, "notes_on_the_results": {"notes": ["The plasma frequency is 9.74 eV in the ab plane and 9.66 along c, with a root mean square of 9.72. On their own k-mesh, these sums have 0.45 states per eV and atom at the Fermi level.", "The resistivity times λ is 7.10 × 10⁻¹⁶ Ω m² in the ab plane and 6.89 along c, with a harmonic mean of 7.03.", "The remaining notes are on the crystal's structure and ground state.", "The crystal's relaxation began in space group C2/m with 4 atoms in the primitive cell, and ended within 0.03 Å of the higher symmetry of space group R-3m."]}, "run_times": {"this_property": ["r²SCAN single point with band energies, 4 runs (4 atoms, 500 k-points): from 12 s to 18 s (both of those: bands at 320 k-points) on 4 vCPUs (AMD EPYC), summing to 59 s.", "r²SCAN single point with band energies, 5 runs (4 atoms, 500 k-points): from 9 s (bands at 693 k-points) to 16 s (bands at 1,689 k-points) on 16 vCPUs (AMD EPYC), summing to 63 s.", "BoltzTraP2, band interpolation and Boltzmann transport, 3 runs (4 atoms, 4 bands): from 15 s (242 irreducible k-points) to 24 s (1,668 irreducible k-points) on 4 vCPUs (AMD EPYC), summing to 55 s.", "BoltzTraP2, band interpolation and Boltzmann transport (4 atoms, 4 bands, 5,067 irreducible k-points): 82 s on 32 vCPUs (AMD EPYC).", "Together these used 68 vCPU-minutes."]}}